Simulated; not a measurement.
{"material": "W(110) on NaTaO₃(010) (orthorhombic perovskite structure)", "family": "metal films on oxides and halides", "design": {"metal": "W(110)", "substrate": "NaTaO3(010)"}, "interface": "W(110) on NaTaO₃(010) (orthorhombic perovskite structure)", "metal_structure": "bcc", "model": "A clean film on a clean face, at 0 K. It is strained to a common cell with at least six of its atoms to a layer, and never to a smaller one or a multiple of that, even where the two lattices match, so it usually meets the face at many different sites. The work of adhesion is the work to part them, or twice the metal's surface energy if that is less. The contact angle follows from it by the Young–Dupré equation.", "method": "r²SCAN+rVV10 with PAW at 450 eV, in the DFT code. The learned potential PET-MAD searched for the face's reconstruction and the film's placing, and DFT relaxed the lowest that it found, with the ceramic's lower half held and the film's outer layers rigid. There is no dipole correction. The ceramic's surface energy is that of the lowest reconstruction that PET-MAD found in short searches of the face's smallest cell and of larger ones, by r²SCAN+rVV10, with its own PAW datasets and a smooth cutoff centred on 540 eV. It was relaxed on the slab's top, and the underside's share was taken off, so that the value is for a slab with it on both faces. A longer search might lower it. The metal's surface energy is for the film's own strain, by r²SCAN+rVV10, with its own PAW datasets and a smooth cutoff centred on 330 eV. The crystal was strained in the plane as the film is, and its planes' spacing was relaxed. A slab of eight such planes, with one cell in the plane and so no room to reconstruct, was relaxed, and counted from that crystal. With no strain that method gives 3.91 J/m², against 3.91 at 450 eV in the DFT code. Each material's crystal, the ceramic's surface energy and an insulator's band edges were calculated once beforehand, and aren't among this design's timed runs. The crystals and edges are from the DFT code.", "check_against_measurements": {"summary": "The work of adhesion was compared with published wetting, mostly read at second hand (Harding 1970, Ogino 1973, Li 1992, Gladkikh 2015, and others). Nearly all is of liquid drops, whose works were divided by 0.78, the median ratio of the liquids' measured tensions to the calculated surface energies. On 46 pairs, changes were 0.73 J/m² off, against 0.84 for predicting none, but changes of substrate alone were no better than predicting none, and Fe, Co and Ni on silica came out about 1 J/m² too low. So the least change is supported only for a change of metal. A single contact angle, fitted to all pairs, does better, at 0.60. Pairs that reacted in the laboratory were left out, though some are allowed here, such as Ti on MgO. The angle was not scored, and the height and the barrier are unchecked. Three pairs that were found later, on Y₂O₃ and BaTiO₃, were missed by 0.4 to 0.6 J/m², and leave those figures nearly as they are. Only 16 of the listed crystals were compared, so the rest are unchecked, as are films of Sb, Bi and compounds.", "properties": {"work of adhesion": {"bar": "missed, with an error in a change of 0.73 J/m² where at most 0.45 was allowed, and 73% of signs right where 80% were needed", "least_change_taken_as_resolved": "0.8 J/m²"}}, "failed": {"a work of adhesion's change between two substrates": "an error in a change of 0.68 J/m², against a bar of 0.45 and 0.60 for predicting no change"}}, "warnings": ["This face is polar, so half of its outermost plane was moved to the slab's other side. A real one may be compensated otherwise.", "There is no Hubbard U, and no spin unless the metal is a magnet, so electrons that pass to the oxide's cations are poorly described."], "caution": "Some of these results are doubtful; see the notes after them.", "work_of_adhesion_J_per_m2": null, "work_to_part_J_per_m2": null, "work_to_part_before_sides_relax_J_per_m2": null, "work_to_part_by_PET_MAD_J_per_m2": null, "given_back_as_sides_relax_J_per_m2": null, "contact_angle_degrees": null, "metal_surface_energy_J_per_m2": 3.83, "ceramic_surface_energy_mean_of_both_faces_J_per_m2": 1.21, "first_layer_above_highest_ceramic_atom_angstrom": 2.3, "first_layer_to_nearest_ceramic_atom": {"W–Ta": {"least_angstrom": 3.73, "mean_angstrom": 4.42, "film_atoms": 9, "film_atoms_near_the_least": 2, "near_means_within_angstrom": 0.35}, "W–O": {"least_angstrom": 2.02, "mean_angstrom": 3.17, "film_atoms": 9, "film_atoms_near_the_least": 2, "near_means_within_angstrom": 0.35}, "W–Na": {"least_angstrom": 2.97, "mean_angstrom": 3.33, "film_atoms": 9, "film_atoms_near_the_least": 4, "near_means_within_angstrom": 0.35}}, "in_the_top_angstrom_of_a_cell_of_the_bare_face": "1 Na and 2 O, for the reconstruction under the film", "area_angstrom2": 59.8, "film_principal_strains": [-0.0005, -0.0589], "angle_as_laid_between_film_shortest_in_plane_bond_and_face_shortest_repeat_degrees": 45.4, "k_mesh": [3, 3, 1], "electron_barrier_with_HSE06_edges_eV": null, "ceramic_HSE06_gap_on_its_mesh_eV": 4.28, "barrier_range_over_the_middle_atoms_eV": null, "barrier_definition": "The bulk's HSE06 conduction edge, lined up on the electrostatic potential at the slab's middle atoms, less the slab's r²SCAN+rVV10 Fermi level. The range is the span of those atoms' line-ups. That span is between single sites of a thin, relaxed slab, and isn't the mean's error. In 173 test designs the innermost atoms alone moved the mean by at most about 0.25 eV.", "bulk_HSE06_and_r2SCAN_edges_seconds_on_16_CPUs": 293, "crystals": ["NaTaO₃ is indexed in Pnma, with a = 5.504 Å, b = 7.742 Å, c = 5.435 Å, as DFT relaxed it. It started from the Crystallography Open Database's entry 2310716, which PET-MAD relaxed first."], "structure_relaxed_by_PET_MAD": {"cell_angstrom": [[5.435, 5.504, 0.0], [-5.435, 5.504, 0.0], [0.0, 0.0, 35.872]], "elements": ["Ta", "Ta", "O", "O", "O", "O", "Na", "Na", "Na", "Na", "O", "O", "O", "O", "O", "O", "O", "O", "Ta", "Ta", "Ta", "Ta", "O", "O", "O", "O", "Na", "Na", "Na", "Na", "O", "O", "O", "O", "O", "O", "O", "O", "Ta", "Ta", "Ta", "Ta", "O", "O", "O", "O", "Na", "Na", "Na", "Na", "O", "O", "O", "O", "O", "O", "O", "O", "Ta", "Ta", "Ta", "Ta", "O", "O", "O", "O", "Na", "Na", "Na", "Na", "O", "O", "O", "O", "O", "O", "O", "O", "Ta", "Ta", "W", "W", "W", "W", "W", "W", "W", "W", "W", "W", "W", "W", "W", "W", "W", "W", "W", "W", "W", "W", "W", "W", "W", "W", "W", "W", "W", "W", "W", "W", "W", "W", "W", "W", "W", "W"], "positions_angstrom": [[1.242, 9.533, 6.962], [1.242, 4.029, 6.962], [-3.243, 5.152, 5.887], [2.192, 5.152, 5.887], [0.294, 2.871, 5.948], [0.294, 8.375, 5.948], [3.816, 6.709, 6.636], [-1.618, 6.709, 6.636], [-1.484, 3.98, 5.5], [-1.484, 9.484, 5.5], [-0.201, 5.275, 7.498], [-0.201, 10.779, 7.498], [2.85, 2.97, 7.484], [-2.585, 2.97, 7.484], [1.143, 3.884, 9.1], [1.143, 9.388, 9.1], [-3.81, 6.637, 9.268], [1.625, 6.637, 9.268], [0.058, 0.085, 9.435], [0.058, 5.589, 9.435], [-2.64, 8.314, 9.454], [-2.64, 2.81, 9.454], [-1.131, 7.083, 9.598], [-1.131, 1.579, 9.598], [3.91, 4.309, 9.819], [-1.525, 4.309, 9.819], [-2.691, 5.666, 11.366], [2.743, 5.666, 11.366], [-0.018, 8.448, 11.358], [-0.018, 2.945, 11.358], [0.402, 5.394, 11.372], [-5.033, 5.394, 11.372], [2.32, 2.685, 11.369], [2.32, 8.188, 11.369], [3.858, 4.342, 13.015], [-1.576, 4.342, 13.015], [-1.141, 7.094, 13.015], [-1.141, 1.59, 13.015], [2.717, 2.752, 13.304], [-2.717, 2.752, 13.304], [0.0, 0.0, 13.304], [-0.0, 5.504, 13.304], [-3.873, 6.68, 13.649], [1.571, 6.682, 13.638], [1.148, 3.928, 13.621], [1.158, 9.434, 13.629], [2.686, 5.322, 15.246], [-2.726, 5.3, 15.237], [0.029, 2.596, 15.233], [0.037, 8.107, 15.245], [-0.401, 5.613, 15.274], [5.012, 5.555, 15.276], [-2.317, 8.372, 15.263], [-2.302, 2.849, 15.296], [1.159, 3.961, 16.815], [1.189, 9.434, 16.854], [-3.858, 6.649, 16.968], [1.608, 6.691, 17.069], [-5.356, 5.434, 17.14], [0.088, 5.494, 17.157], [-2.7, 8.153, 17.153], [2.816, 8.179, 17.216], [-1.116, 7.152, 17.413], [-1.069, 1.617, 17.45], [3.809, 4.382, 17.514], [-1.587, 4.416, 17.553], [-4.208, 4.236, 20.877], [1.286, 4.245, 20.825], [1.262, 7.0, 20.28], [0.974, 1.493, 20.227], [0.131, 5.319, 19.162], [0.123, 10.653, 19.146], [2.404, 3.004, 19.107], [-2.861, 3.032, 19.211], [2.988, 5.538, 20.321], [-2.61, 5.713, 20.281], [-0.854, 8.52, 20.909], [-0.8, 3.648, 21.216], [3.884, 4.225, 19.554], [-1.558, 4.442, 19.652], [4.794, 9.337, 23.209], [3.604, 6.885, 23.67], [7.897, 9.952, 23.66], [3.053, 11.236, 23.603], [1.778, 8.718, 23.689], [5.988, 11.82, 23.612], [6.735, 7.586, 23.638], [0.034, 10.603, 23.69], [4.341, 13.73, 22.805], [6.368, 9.673, 25.844], [5.156, 7.258, 25.832], [3.948, 4.766, 25.874], [4.546, 11.493, 25.826], [3.346, 9.065, 25.835], [2.13, 6.613, 25.877], [2.751, 13.338, 25.838], [1.541, 10.902, 25.869], [0.31, 8.44, 25.851], [4.853, 9.367, 28.137], [3.645, 6.921, 28.137], [7.872, 9.978, 28.137], [3.041, 11.201, 28.137], [1.833, 8.755, 28.137], [6.06, 11.813, 28.137], [6.664, 7.532, 28.137], [0.022, 10.59, 28.137], [4.249, 13.647, 28.137], [6.362, 9.672, 30.372], [5.155, 7.226, 30.372], [3.947, 4.78, 30.372], [4.551, 11.507, 30.372], [3.343, 9.061, 30.372], [2.135, 6.615, 30.372], [2.739, 13.342, 30.372], [1.532, 10.896, 30.372], [0.324, 8.449, 30.372]]}, "structure_relaxed_by_DFT": {"cell_angstrom": [[5.435, 5.504, 0.0], [-5.435, 5.504, 0.0], [0.0, 0.0, 35.872]], "elements": ["Ta", "Ta", "O", "O", "O", "O", "Na", "Na", "Na", "Na", "O", "O", "O", "O", "O", "O", "O", "O", "Ta", "Ta", "Ta", "Ta", "O", "O", "O", "O", "Na", "Na", "Na", "Na", "O", "O", "O", "O", "O", "O", "O", "O", "Ta", "Ta", "Ta", "Ta", "O", "O", "O", "O", "Na", "Na", "Na", "Na", "O", "O", "O", "O", "O", "O", "O", "O", "Ta", "Ta", "Ta", "Ta", "O", "O", "O", "O", "Na", "Na", "Na", "Na", "O", "O", "O", "O", "O", "O", "O", "O", "Ta", "Ta", "W", "W", "W", "W", "W", "W", "W", "W", "W", "W", "W", "W", "W", "W", "W", "W", "W", "W", "W", "W", "W", "W", "W", "W", "W", "W", "W", "W", "W", "W", "W", "W", "W", "W", "W", "W"], "positions_angstrom": [[1.242, 9.533, 6.962], [1.242, 4.029, 6.962], [-3.243, 5.152, 5.887], [2.192, 5.152, 5.887], [0.294, 2.871, 5.948], [0.294, 8.375, 5.948], [3.816, 6.709, 6.636], [-1.618, 6.709, 6.636], [-1.484, 3.98, 5.5], [-1.484, 9.484, 5.5], [-0.201, 5.275, 7.498], [-0.201, 10.779, 7.498], [2.85, 2.97, 7.484], [-2.585, 2.97, 7.484], [1.143, 3.884, 9.1], [1.143, 9.388, 9.1], [-3.81, 6.637, 9.268], [1.625, 6.637, 9.268], [0.058, 0.085, 9.435], [0.058, 5.589, 9.435], [-2.64, 8.314, 9.454], [-2.64, 2.81, 9.454], [-1.131, 7.083, 9.598], [-1.131, 1.579, 9.598], [3.91, 4.309, 9.819], [-1.525, 4.309, 9.819], [-2.691, 5.666, 11.366], [2.743, 5.666, 11.366], [-0.018, 8.448, 11.358], [-0.018, 2.945, 11.358], [0.402, 5.394, 11.372], [-5.033, 5.394, 11.372], [2.32, 2.685, 11.369], [2.32, 8.188, 11.369], [3.858, 4.342, 13.015], [-1.576, 4.342, 13.015], [-1.141, 7.094, 13.015], [-1.141, 1.59, 13.015], [2.717, 2.752, 13.304], [-2.717, 2.752, 13.304], [0.0, 0.0, 13.304], [0.0, 5.504, 13.304], [-3.869, 6.672, 13.636], [1.574, 6.674, 13.627], [1.142, 3.92, 13.597], [1.15, 9.424, 13.603], [2.691, 5.3, 15.239], [-2.732, 5.285, 15.24], [0.03, 2.574, 15.225], [0.027, 8.094, 15.232], [-0.411, 5.596, 15.246], [5.01, 5.544, 15.253], [-2.322, 8.368, 15.242], [-2.299, 2.852, 15.263], [1.164, 3.943, 16.782], [1.189, 9.422, 16.809], [-3.866, 6.64, 16.95], [1.603, 6.677, 16.998], [-5.362, 5.407, 17.139], [0.093, 5.468, 17.137], [-2.698, 8.134, 17.153], [2.808, 8.16, 17.197], [-1.112, 7.134, 17.366], [-1.076, 1.601, 17.407], [3.824, 4.352, 17.489], [-1.581, 4.393, 17.499], [-4.22, 4.213, 20.839], [1.254, 4.239, 20.761], [1.24, 6.991, 20.287], [0.972, 1.499, 20.238], [0.112, 5.338, 19.118], [0.113, 10.662, 19.124], [2.414, 2.985, 19.084], [-2.889, 3.021, 19.153], [2.959, 5.536, 20.294], [-2.622, 5.693, 20.257], [-0.893, 8.624, 20.998], [-0.802, 3.603, 21.13], [3.88, 4.216, 19.574], [-1.572, 4.43, 19.614], [4.822, 9.399, 23.184], [3.603, 6.948, 23.525], [7.875, 10.011, 23.538], [3.046, 11.271, 23.472], [1.815, 8.791, 23.599], [6.036, 11.86, 23.513], [6.705, 7.615, 23.533], [0.061, 10.682, 23.574], [4.313, 13.742, 22.966], [6.362, 9.721, 25.718], [5.157, 7.301, 25.726], [3.949, 4.814, 25.733], [4.547, 11.555, 25.688], [3.358, 9.122, 25.723], [2.138, 6.666, 25.748], [2.754, 13.397, 25.713], [1.536, 10.952, 25.741], [0.308, 8.487, 25.731], [4.855, 9.416, 28.015], [3.647, 6.97, 28.015], [7.874, 10.028, 28.015], [3.043, 11.251, 28.015], [1.835, 8.805, 28.015], [6.062, 11.862, 28.015], [6.666, 7.582, 28.015], [0.024, 10.64, 28.015], [4.251, 13.697, 28.015], [6.364, 9.722, 30.251], [5.157, 7.276, 30.251], [3.949, 4.83, 30.251], [4.553, 11.557, 30.251], [3.345, 9.111, 30.251], [2.137, 6.664, 30.251], [2.741, 13.391, 30.251], [1.534, 10.945, 30.251], [0.326, 8.499, 30.251]]}, "notes_on_the_results": {"warnings": ["The film wasn't laid on the reconstruction whose surface energy is given, but on a costlier one. On the lower one its height, its structure and any barrier could differ a good deal.", "To fit the cell, the film's area is reduced by over 5%. The metal's surface energy is that strained film's. The comparison with measurements used unstrained ones, so it doesn't test this one."], "why_null": "Values of work_of_adhesion_J_per_m2, work_to_part_J_per_m2, work_to_part_before_sides_relax_J_per_m2, work_to_part_by_PET_MAD_J_per_m2, given_back_as_sides_relax_J_per_m2, contact_angle_degrees, electron_barrier_with_HSE06_edges_eV and barrier_range_over_the_middle_atoms_eV that aren't known to be sound are left out."}, "run_times": ["search of a film's placings with PET-MAD (116 atoms): 90 s on 16 vCPUs (Intel Xeon).", "r²SCAN+rVV10 relaxation of a slab, 5 runs (36 to 116 atoms): 26 to 312 s each on 16 vCPUs (AMD EPYC).", "r²SCAN+rVV10 levels of a slab (116 atoms): 173 s on 16 vCPUs (Intel Xeon).", "r²SCAN+rVV10 relaxation of a metal's crystal and slab, 2 runs (8 atoms): 16 to 17 s each on 16 vCPUs (AMD EPYC)."]}